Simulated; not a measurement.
{"formula": "MoTeO6", "space_group": "R-3", "property": "point defect", "of": {"defect": "Te vacancy"}, "method": {"name": "r²SCAN supercell at one k-point, searched from several starting structures in PBEsol, corrected for its size, and set against HSE06's band edges", "program": "VASP 6.6.1, with our DFT code for the band edges and the permittivity, and pydefect 0.10.1 for the correction"}, "notes": ["Charges from +2 to −6 were calculated, in a supercell of 64 atoms whose images lie 10.1 Å apart. There, at one mean-value k-point, away from Γ, VASP relaxed 55 defect structures with PBEsol, and then, with r²SCAN, the best at each charge that the defect held. A relaxation stops, often at its first step in the second functional, once it is predicted to gain under 4 meV more in the first or 8 meV in the second, and that gain is counted. One that runs out of steps may have up to 50 meV left. The size correction (after Kumagai and Oba) uses a static permittivity of 50 to 61 by axis.", "The remaining notes are on the crystal's structure and ground state.", "The gap in r²SCAN is typically 20 to 30% too narrow, by our tests."], "caution": "Some of these results are doubtful; see the notes after them.", "values": {"host_band_gap_eV": 2.87, "stable_charges": [2, 0, -2, -6], "further_charges_may_be_stable": true, "transition_levels": [{"charges": "+2/0", "above_valence_band_eV": 0.47, "below_conduction_band_eV": 2.41}, {"charges": "0/-2", "above_valence_band_eV": 1.36, "below_conduction_band_eV": 1.51}, {"charges": "-2/-6", "above_valence_band_eV": 1.92, "below_conduction_band_eV": 0.96}], "formation_energy_with_fermi_level_at_valence_band_top_eV": {"+2": 4.16, "+1": 5.29, "0": 5.09, "-1": 6.62, "-2": 7.82, "-3": 10.73, "-6": 15.48}, "formation_energy_with_fermi_level_in_mid_gap_eV": 4.94, "growth_for_these_energies": {"chemical_potentials_from_elements_at_0_K_eV": {"Te": -2.39}, "in_equilibrium_with": ["the phases into which the crystal would decompose, in its place", "solid TeO₃ from the Materials Project", "solid Te₂O₅ from the Materials Project"]}, "unpaired_electrons": {"+2": 0, "0": 0, "-2": 2, "-6": 0}, "capture_of_a_carrier": {"charge_before": -1, "captures": "hole", "zero_phonon_line_eV": 1.52, "relaxation_energy_eV": 0.67, "mean_phonon_energy_meV": null, "huang_rhys_factor": null, "classical_barrier_to_nonradiative_capture_eV": null, "emission_peak_if_radiative_eV": 0.85, "emission_width_at_300_K_eV": 0.55}}, "structure": {"cell": {"a": 5.05, "c": 13.12}, "sites": [["Mo", "3a", 0, 0, 0], ["Te", "3b", 0, 0, 0.5], ["O", "18f", -0.0002, 0.3927, 0.2506]], "relaxed_in": "r²SCAN", "starting_structure": "a calculated one from the Alexandria database"}, "ground_state": {"method": "r²SCAN", "program": "our DFT code", "energy_above_hull_meV_per_atom": 56, "magnetic_order": "none"}, "notes_on_the_results": {"notes": ["Aligned by the mean electrostatic potential, HSE06's valence-band top lies 0.76 eV below r²SCAN's, and its conduction-band bottom 0.16 eV above r²SCAN's, whose gap is 1.95 eV with the supercell's settings. These values leave out spin–orbit coupling, which hardly changes the ground state's gap. Unless it is said below, a deep level stays put while those edges move, so its depth changes by that edge's shift.", "The level (+2/0) takes more than one electron at once (negative U), and there the charge +1 lies 0.67 eV higher. The level (0/−2) takes more than one electron at once (negative U), and there the charge −1 lies 0.16 eV higher. The level (−2/−6) takes more than one electron at once (negative U), and there the charge −3 lies 1.00 eV higher, −4 lies 1.53 eV higher and −5 lies 0.71 eV higher with its hole self-trapped (and its self-interaction taken out).", "At a charge of −6, its 6 nearest O (at first 1.91 Å away) move about 0.2 Å outwards. At a charge of −2, with two unpaired electrons and 96% of the atoms' spin on two O, its 6 nearest O (at first 1.91 Å away) move by up to 0.3 Å outwards and 0.5 Å inwards, and two O have formed a bond of 1.21 Å. At a charge of 0, one O atom nearby moves 1.9 Å, into the empty site, and then has 2 O at 1.28 Å. At a charge of +2, one O atom nearby moves 2.7 Å, into the empty site, and then has 3 O at 1.27 to 1.36 Å.", "By these energies the crystal can't form from O₂ at 1000 K and 1 bar (−1.10 eV for O), so, of the growths that its competing phases allow, the one that needs the least of that gas is taken, whether or not it is the best. These energies put the crystal 56 meV per atom above its competing phases of other formulas, so it is taken as level with them, which narrows the chemical potentials' range or fixes them.", "At a charge of −1 the defect can capture a hole from the valence-band top, which frees 1.52 eV. The atoms then rearrange, by 17.1 amu^½ Å in mass-weighted distance, and give 0.67 eV to phonons, so the emission peaks at 0.85 eV. Of that relaxation, 0.21 eV is the correction for the cell's size, mostly for the ions' polarisation beyond it. The motion and its forces are only those within the cell. An atom moves by 1.5 Å or more, so that distance is too long if a like site lies nearer. By the forces that set off that motion, the phonons' mean energy is 73 meV, and so the Huang–Rhys factor is 9.2. That makes the band 0.52 eV wide at half its height in the cold, and 0.55 eV at 300 K. The two states' parabolas cross 0.27 eV up, which is the classical barrier to capture without light. Any error in HSE06's gap passes into these energies. This capture is at the level (0/−1), 1.52 eV above the valence-band top and 1.35 eV below the conduction-band bottom. That isn't among the levels above, since the state at a charge of −1 misses being stable by 0.16 eV where it comes nearest. In that state, with one unpaired electron and 90% of the atoms' spin on three O, one O atom nearby moves 1.7 Å, and then has 2 O at 1.34 to 1.38 Å. One pair of parabolas doesn't describe so long a move, so the phonons' energy, the Huang–Rhys factor and the barrier can't be trusted. The hole is taken from its band's edge, though by this method it first traps itself in this crystal, by 0.51 eV, which would lower the zero-phonon line by as much. In our tests in GaN, this method's emission peaks were 0.15 to 0.9 eV too low.", "At a charge of −4 or above, the vacancy's holes can bond the anions around it in many ways. So further starting structures brought those anions together, or moved one towards the empty site. The most promising new structures, if any, were also relaxed in r²SCAN, and count where it finds them clearly lower. A still lower one isn't ruled out. At a charge of −6 the correction for the cell's size is 1.8 eV. It takes the charge as a point, and hasn't been tested here at so high a charge, so what rests on that state is less sure than usual.", "With the Fermi level at the valence-band top, Mo on Te's site and a distant vacancy of Mo together cost 8.4 eV less, so there this vacancy may turn into such a pair.", "With the Fermi level at the valence-band top, the formation energy is 13.18 eV at a charge of −4 and 14.28 eV at −5. By these runs those charges are never stable.", "With the Fermi level less than 0.29 eV below the conduction-band bottom its energy is below zero, so it would form until it had pushed the Fermi level back. No growth is in equilibrium with so unstable a crystal. Its own atoms' chemical potentials are on average 0.06 eV higher than those that are used, and one element's may be many times that, which would shift the formation energies, but not the levels.", "The size correction reaches 1.8 eV, so the energy at a charge of −6 is less sure. The level (+2/0) lies inside r²SCAN's own valence band, and would leave the gap if it moved with that edge to HSE06's. By this method, the last hole at a charge of +2 is bound hardly more deeply, if at all, than one that traps itself in the perfect crystal, which gains 0.51 eV with its self-interaction avoided. So it may belong or pass to the host, and that charge may not be stable. Each charge's spin was chosen at a k-point that splits degenerate levels, and in PBEsol unless another came close there, so a higher one may be the true one. At a charge of +2 it has in effect become O on Te's site beside a vacancy of O. No barrier to that change was calculated, so a plain vacancy may persist, with other levels. Only the nearest neighbours are listed, so longer bonds may be left out. In such a compound of Mo, HSE06's gap may be too wide as well as too narrow, and the levels' depths err with it. The edges' error also passes into the formation energies of charged states, and of those with a shallow or localised carrier."], "on_the_method": {"known_error": "This sort of defect wasn't checked systematically, but donors' levels deeper than 0.1 eV were 0.4 eV from measured ones on average, and anion vacancies' 0.6 eV; formation energies were 0.5 eV off for Schottky and Frenkel pairs, nearly all in halides, and a like calculation of neutral oxygen vacancies was 0.8 eV off."}}, "run_times": {"this_property": ["Our DFT code, r²SCAN single point (8 atoms, 98 k-points): 6 s on 4 vCPUs (Intel Xeon).", "Our DFT code, HSE06 single point with band energies (8 atoms, 98 k-points, bands at 3 k-points): 28 s on 16 vCPUs (Intel Xeon).", "Our DFT code, r²SCAN single point with band energies (8 atoms, 6×6×6 k-mesh, bands at 4 k-points): 7 s on 4 vCPUs (Intel Xeon).", "Our DFT code, r²SCAN DFPT Γ-point phonons, permittivity and Born charges with their ground state (8 atoms, 162 k-points, further k-points of its own for the field's response): 69 s on 16 vCPUs (Intel Xeon).", "pydefect, finite-size charge corrections, 66 runs: 2 to 3 s each on 4 vCPUs, summing to 2.4 min.", "Its runs, timed or not, include those on the perfect crystal, and any on an element, but not those behind its hull of competing phases."]}}